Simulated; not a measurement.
{"formula": "KPuCl6", "space_group": "C2/m", "property": "effective masses", "method": {"name": "r²SCAN+rVV10 without spin–orbit coupling or phonons, as the bare bands' conductivity masses, averaged over each edge's carriers at 300 K", "program": "The DFT code and BoltzTraP2 26.3.1"}, "notes": ["A carrier's mass is the harmonic mean over directions.", "The distance to the next band is the least at one k-point, among the states within 0.1 eV of the edge.", "The moments are held in their order, which a real crystal may have lost at 300 K. Another order, even of nearly the same energy, can halve or double a heavy mass.", "Values are capped at 50 mₑ. A heavier mass is only rough, and the interpolation's noise can make it far too light.", "In reality an actinide's 5f bands are much changed by spin–orbit coupling and by correlation, which are left out, so the figures for any edge that is made of them are only a rough guide.", "The remaining notes are on the crystal's structure and ground state.", "A partly filled 5f shell has several states in r²SCAN, and a calculation can end in one that is up to 0.1 eV per atom above the lowest, with another gap and another ranking of the magnetic orders.", "r²SCAN puts the filled 5f levels of plutonium too high and the empty ones too low, so the real gap may be much wider than r²SCAN's, as it was by 1.5 to 2 eV in our tests of three dioxides.", "r²SCAN+rVV10 can choose the wrong magnetic order, or give one to a crystal that really has none."], "caution": "Some of these results are doubtful; see the notes after them.", "values": {"electron_mass_mₑ": 8.7, "electron_masses_by_direction_mₑ": {"along a": 5.2, "along b": 6.5, "normal to the ab plane": "over 50"}, "electron_density_of_states_mass_mₑ": 6.5, "effective_density_of_conduction_states_at_300_K_per_cm3": 4.1e+20, "distance_to_the_next_conduction_band_of_its_spin_eV": 0.28, "hole_mass_mₑ": 3.4, "hole_masses_by_direction_mₑ": {"at 11° from a": 3.0, "along b": 3.1, "at 11° from the normal to the ab plane": 4.3}, "hole_density_of_states_mass_mₑ": 2.6, "effective_density_of_valence_states_at_300_K_per_cm3": 1e+20, "distance_to_the_next_valence_band_of_its_spin_eV": 0.06}, "structure": {"cell": {"a": 7.97, "b": 9.751, "c": 6.204, "beta": 103.9}, "sites": [["K", "2a", 0, 0, 0], ["Pu", "2d", 0, 0.5, 0.5], ["Cl", "4i", 0.2121, 0, 0.5973], ["Cl", "8j", 0.1142, 0.3207, 0.7877]], "relaxed_in": "r²SCAN+rVV10", "starting_structure": "a calculated one from the Alexandria database"}, "ground_state": {"method": "r²SCAN+rVV10", "program": "dft", "energy_above_hull_meV_per_atom": 65, "magnetic_order": "antiferromagnetic"}, "notes_on_the_results": {"notes": ["Electrons: 5.21 mₑ along a, 6.49 along b and 1400 normal to the ab plane, with a harmonic mean of 8.65. Their density-of-states mass, with all bands and valleys, is 6.48 mₑ. At the edge's own wavevector, the next band of its spin lies 0.49 eV higher. Among the states within 0.1 eV of the edge, that vertical distance falls to about 0.28 eV.", "The gap of these bands, 0.86 eV, is well under HSE06's, 1.80, so their edges may be other states than the real ones, or have other shapes.", "The magnetic cell is twice as large as the crystal's primitive cell. That folds the bands, so the next band can be the same one, brought from another wavevector.", "The remaining notes are on the crystal's structure and ground state.", "The crystal's relaxation moved far from the starting structure.", "The crystal's strongest bonds, judged by their lengths, formed layers before its relaxation, and now form a three-dimensional network.", "The ground state's moments on plutonium are the spins alone, without the orbital moments that spin–orbit coupling brings. The real moments on plutonium, and their order, may be quite different, or they may vanish."], "on_the_method": {"known_error": "We have no test on magnets or on bands as narrow as its electrons' and holes', whose masses depend strongly on the functional, and whose real carriers often hop as small polarons."}}, "run_times": {"this_property": ["r²SCAN+rVV10 single point with band energies, 5 runs (16 atoms, 100 k-points, spin-polarised): from 43 s (bands at 13 k-points) to 1.8 min (bands at 320 k-points) on 16 vCPUs (AMD EPYC), summing to 6.2 min.", "BoltzTraP2, band interpolation and Boltzmann transport (16 atoms, 16 bands, 142 irreducible k-points): 5 s on 4 vCPUs (AMD EPYC).", "Together these used 99 vCPU-minutes."]}}